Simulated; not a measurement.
{"formula": "Ta4SnB3", "space_group": "P6_3/mmc", "property": "Mössbauer parameters", "of": {"nucleus": "119Sn"}, "method": {"name": "r²SCAN", "program": "dft", "known_error": "In our tests its isomer shifts missed 27 measured ones by 0.12 mm/s on average, and its splittings were typically a quarter off, and too large for tin(II)."}, "notes": ["The parameters are for atoms at rest. Velocities are for the γ ray of 23.87 keV. The splitting has the sign of eQVzz, for the excited level's tabulated quadrupole moment Q of −132 mb (Stone, IAEA, INDC(NDS)-0833, 2021).", "The isomer shift is against CaSnO₃ or SnO₂, from the density at the nucleus by a straight line that is fitted to the measured shifts of 27 sites. How well it ranks similar crystals hasn't been tested.", "Spin–orbit coupling is left out, which can move the gradients at and beside Ta and Sn. In our tests it moved some heavy elements' by next to nothing, and Bi's in Bi₂Se₃ by over half.", "The remaining notes are on the crystal's structure and ground state.", "r²SCAN puts grey tin, the reference for Sn, about 0.1 eV per atom too far below white tin, the metal (against the real difference in Mehl et al., arXiv:2010.07168). So a metal's formation energy can be about 0.1 eV too high for each Sn atom, as our fit to measured intermetallics also finds, with a wide scatter. That changes its energy above the hull only where elemental Sn is a competing phase."], "structure": {"cell": {"a": 3.271, "c": 24.327}, "sites": [["Ta", "4e", 0, 0, 0.1567], ["Ta", "4f", "1/3", "2/3", 0.0526], ["Sn", "2c", "1/3", "2/3", 0.25], ["B", "2a", 0, 0, 0], ["B", "4f", "1/3", "2/3", 0.6083]], "relaxed_in": "r²SCAN", "starting_structure": "a calculated one from the Open Quantum Materials Database"}, "values": {"sites": {"Sn": {"isomer_shift_mm_per_s": 1.84, "quadrupole_splitting_mm_per_s": 1.96, "Vzz_1e21_V_per_m2": -23.6, "asymmetry": 0, "Vzz_axis": "along c"}}}, "ground_state": {"method": "r²SCAN", "program": "dft", "energy_above_hull_meV_per_atom": 102, "magnetic_order": "none"}, "notes_on_the_results": {"notes": ["By Löwdin's projections, Sn's valence shell holds 1.36 s and 2.79 p electrons, of which the p orbital along the axis of Vzz holds 1.13 electrons, and the two across it 0.83 each on average. These counts move charge from anions to cations, so they compare only between sites with like neighbours, and to about 0.03 electron. In our tests such counts followed large changes of a gradient, but not always those of about 10%. In a few test crystals an s electron was worth about +3.6 mm/s of shift, and a p electron −0.4."]}, "run_times": {"this_property": ["r²SCAN single point with electric field gradients (16 atoms, 1,083 k-points): 14 s on 16 vCPUs (Intel Xeon).", "r²SCAN single point with electric field gradients (16 atoms, 450 k-points): 35 s on 4 vCPUs (Intel Xeon).", "r²SCAN single point (16 atoms, 450 k-points): 56 s on 4 vCPUs (Intel Xeon).", "Together these used 9.8 vCPU-minutes."]}}